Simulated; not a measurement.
{"material": "amorphous SiO₂/largely crystalline HfO₂ with an oxide layer of 75% P and 25% Pa", "family": "dipole layers between amorphous silica and largely crystalline hafnia", "design": {"dopant": "P", "codopant": "Pa", "share": 25}, "added_cations_1e14_per_cm2": {"P": 5.44, "Pa": 1.81}, "method": "Learned potentials made this structure. NEP89 quenched the two films, and PET-MAD relaxed them, and then, with every mass set to 25 u, melted the middle of the stack at 5000 K, held it at 3200 K for 4.5 ps, cooled it to 1400 K in 9 ps and then to 100 K, and relaxed it. r²SCAN at 500 eV (PAW, Γ point, dipole correction) then relaxed it for up to 12 steps, towards 0.12 eV/Å. Atoms tagged 0 stayed where the potentials put them, and those tagged 2 moved as one body. The undoped stacks' and crystalline oxides' values were calculated beforehand in the DFT code, with the same PAW files. A threshold shift is the vacuum step of a blank, which is the same stack with a layer of HfO₂, less this stack's. In trials with P alone, no chain of bonds joined the silica to the hafnia in 3 of 16 cells. The shift of such a cell is that of two separate faces with the oxide between them, and not of a bonded gate stack.", "check_against_measurements": "This method missed its check: for six elements, differences between mean shifts were 0.32 V off, where 0.25 was allowed and predicting no change gives 0.44. That supports a large change's direction, and not its size. The other quantities are unchecked. No measured shift was compared for P. No measured shift was compared for Pa.", "limits": "There is no silicon channel, gate metal or fixed charge, and the layer was put at the interface by hand. The potentials have no explicit long-range electrostatics. PET-MAD's energies favour large dipoles more than r²SCAN's do, so it probably exaggerates differences between layers. The slab's free faces can set its gap. The melt's height is fixed by an assumed volume for each oxide, which the added thickness mostly repeats.", "note": "This is one small glass. Its step scatters from glass to glass by 0.6 to 1.2 V, depending on the layer, so only the mean of many is a prediction. A state's shares are as the DFT code divides it among the atoms, and another division would give other shares.", "zero_of_the_shifts": "The blank only adds HfO₂ to HfO₂, which should shift nothing, yet its vacuum step lies 0.26 ± 0.05 V from that of the stack with no layer, for an unknown cause. So the zero of these shifts is unsure by about that much, and those from the blank were mostly more negative than the measured ones.", "threshold_shift_of_all_cells_V": {"mean": -0.594, "standard_error": 0.094, "cells": 126, "mean_from_the_stack_with_no_layer": -0.326}, "r2SCAN": {"vacuum_step_hafnia_less_silica_eV": -0.832, "slab_gap_eV": 3.027, "highest_filled_state_shares": {"O": 0.95, "Si": 0.0, "Hf": 0.04, "Pa": 0.0, "P": 0.0}, "lowest_empty_state_shares": {"O": 0.09, "Si": 0.0, "Hf": 0.0, "Pa": 0.91, "P": 0.0}, "threshold_shift_V": -0.786, "largest_force_left_eV_per_angstrom": 0.601, "dopants": {"P": {"effective_coordination_number": 3.98, "oxygen_bond_angstrom": 1.544, "share_of_its_oxygens_on_Si": 0.12, "share_of_its_oxygens_on_Hf": 0.75}, "Pa": {"effective_coordination_number": 4.45, "oxygen_bond_angstrom": 2.131, "share_of_its_oxygens_on_Si": 0.0, "share_of_its_oxygens_on_Hf": 0.7}}, "Si_O_Si_bridges": 46, "oxygens_on_one_Si": 4, "O_O_bonds": 0}, "structure_from_the_learned_potentials": {"cell_angstrom": [10.5, 10.5, 31.0], "elements": "O O O O O O Si Si O Si Si O Si Si O O O Si O O O O O Si O Si O O O O O O Si O O Si Si Si O Si O O O O Si O O O Si O O Si Si Si O Si O O O Si O Si O O O Si O O O Si O O O Hf O Hf O O Hf O O O O O Hf Hf O O O O O O Hf O Hf O O O O Hf O O O O O O Hf Hf Hf Hf O O Hf O O O Hf Hf O O O Hf O O O Hf Hf Hf O Hf O O O Hf Hf O O Hf O O O O O Hf O O O O Pa O O Pa P P O O P P O P O O O O O O O O P O O O", "tags": "0100101101011100000011111000011001011101100101010000111000100011111111112112211222121222121121121111222111121211222221222121222221211211121121111111111111111111111111111111", "positions_angstrom": [[6.141, 8.973, 7.748], [10.082, 3.864, 11.558], [9.391, 1.949, 9.507], [10.166, 5.298, 6.701], [0.807, 7.727, 10.326], [6.963, 2.756, 8.86], [8.316, 3.194, 9.61], [1.146, 8.194, 14.182], [1.742, 6.793, 5.929], [4.225, 8.625, 10.907], [8.683, 5.002, 7.308], [8.914, 0.386, 11.611], [8.672, 3.713, 12.344], [3.297, 9.979, 13.43], [5.403, 3.307, 6.902], [3.148, 7.397, 8.106], [1.824, 9.548, 8.43], [3.17, 6.574, 6.702], [3.683, 3.306, 8.88], [4.172, 9.455, 9.497], [5.584, 8.672, 11.789], [8.897, 2.44, 13.317], [8.926, 7.124, 11.504], [3.269, 3.556, 10.398], [4.115, 7.025, 10.576], [0.199, 6.823, 6.452], [8.494, 9.266, 7.024], [4.538, 7.1, 5.973], [6.724, 8.22, 5.452], [2.952, 2.142, 11.122], [1.801, 3.553, 12.962], [7.877, 6.436, 7.086], [0.592, 8.653, 9.018], [1.898, 4.432, 10.473], [10.077, 9.801, 9.501], [9.033, 0.414, 9.989], [0.026, 7.314, 11.672], [5.575, 8.21, 13.38], [7.638, 0.006, 9.262], [7.635, 6.475, 12.265], [3.498, 7.268, 16.065], [3.407, 5.007, 6.953], [8.854, 4.558, 8.881], [0.722, 5.982, 12.251], [5.357, 8.448, 6.39], [8.142, 5.095, 13.0], [4.016, 9.436, 6.733], [0.712, 1.246, 12.447], [8.147, 7.855, 6.242], [7.968, 3.675, 6.622], [6.979, 1.038, 6.914], [7.304, 10.127, 7.735], [2.141, 1.997, 12.531], [5.136, 5.758, 10.384], [4.758, 9.514, 13.971], [4.506, 4.257, 7.869], [0.11, 7.644, 7.854], [5.345, 5.358, 8.782], [7.056, 7.511, 13.405], [3.329, 9.028, 8.181], [9.567, 7.525, 5.474], [6.842, 2.643, 7.25], [7.711, 3.36, 11.104], [9.604, 0.131, 14.241], [3.109, 9.272, 11.944], [9.661, 1.03, 12.91], [4.447, 4.452, 11.083], [2.091, 9.468, 14.413], [6.535, 6.097, 11.129], [1.034, 4.479, 11.832], [0.3, 8.398, 12.837], [3.133, 1.093, 13.438], [10.371, 3.688, 25.546], [4.821, 7.405, 17.717], [10.253, 7.896, 21.365], [10.37, 10.378, 24.021], [5.12, 9.26, 23.733], [6.973, 5.39, 21.968], [5.351, 6.369, 21.406], [5.119, 6.538, 23.534], [5.12, 4.008, 23.724], [6.868, 3.689, 25.543], [5.426, 4.456, 20.234], [8.62, 9.263, 23.728], [4.936, 1.175, 21.454], [6.87, 5.127, 24.014], [10.372, 6.494, 25.486], [10.368, 1.245, 25.497], [3.563, 5.845, 18.281], [1.619, 9.258, 23.729], [10.426, 5.381, 21.889], [3.405, 5.54, 21.693], [1.619, 7.786, 25.118], [3.276, 0.22, 22.044], [3.279, 4.022, 20.141], [8.621, 4.013, 23.732], [8.219, 7.704, 19.528], [1.637, 2.778, 20.043], [7.151, 3.837, 18.498], [6.745, 9.088, 20.144], [5.127, 1.287, 23.536], [8.62, 6.541, 23.531], [3.367, 8.934, 25.548], [6.99, 0.216, 16.132], [3.111, 8.207, 21.023], [3.486, 3.323, 18.202], [8.185, 5.743, 18.043], [1.62, 2.539, 25.122], [8.59, 6.676, 21.421], [5.119, 7.787, 25.12], [3.569, 2.647, 21.558], [2.091, 10.304, 19.93], [10.372, 5.125, 24.014], [3.37, 6.492, 25.49], [1.624, 6.536, 23.532], [10.368, 8.936, 25.545], [3.37, 10.372, 24.02], [9.084, 0.136, 16.131], [6.869, 6.495, 25.489], [6.87, 8.936, 25.546], [8.621, 1.293, 23.537], [1.607, 1.334, 21.426], [1.622, 4.006, 23.728], [6.875, 7.912, 21.754], [3.371, 3.686, 25.545], [3.371, 5.124, 24.015], [8.619, 7.791, 25.116], [5.121, 2.541, 25.119], [3.372, 1.244, 25.489], [8.721, 1.256, 21.348], [1.616, 1.286, 23.539], [8.447, 10.307, 19.874], [2.167, 6.917, 14.036], [6.87, 10.379, 24.021], [10.375, 3.99, 20.268], [10.427, 0.114, 21.753], [5.426, 7.426, 19.751], [8.62, 2.54, 25.123], [4.613, 6.887, 13.77], [10.232, 2.601, 21.697], [6.874, 1.246, 25.497], [3.44, 8.785, 18.502], [4.703, 9.996, 20.217], [1.521, 6.768, 21.215], [6.214, 9.233, 18.088], [5.829, 8.36, 15.91], [7.53, 2.93, 20.836], [10.374, 10.086, 17.557], [10.242, 8.997, 19.324], [9.132, 2.09, 16.682], [9.838, 2.135, 19.106], [2.384, 4.559, 17.118], [10.099, 2.714, 17.688], [10.157, 6.646, 16.253], [9.908, 4.241, 17.972], [1.532, 5.186, 19.866], [6.48, 3.349, 19.756], [3.476, 6.496, 14.767], [1.239, 7.694, 19.409], [6.785, 9.274, 16.643], [5.587, 2.087, 19.671], [6.426, 6.282, 17.552], [8.822, 5.316, 19.952], [8.855, 5.936, 15.955], [6.82, 0.24, 21.791], [8.25, 8.79, 16.646], [3.468, 5.007, 15.069], [9.985, 7.054, 17.718], [3.289, 9.291, 19.918], [0.047, 7.9, 15.375], [1.034, 2.66, 17.128], [0.866, 5.71, 16.069]]}, "structure_after_r2SCAN": {"cell_angstrom": [10.5, 10.5, 31.0], "elements": "O O O O O O Si Si O Si Si O Si Si O O O Si O O O O O Si O Si O O O O O O Si O O Si Si Si O Si O O O O Si O O O Si O O Si Si Si O Si O O O Si O Si O O O Si O O O Si O O O Hf O Hf O O Hf O O O O O Hf Hf O O O O O O Hf O Hf O O O O Hf O O O O O O Hf Hf Hf Hf O O Hf O O O Hf Hf O O O Hf O O O Hf Hf Hf O Hf O O O Hf Hf O O Hf O O O O O Hf O O O O Pa O O Pa P P O O P P O P O O O O O O O O P O O O", "tags": "0100101101011100000011111000011001011101100101010000111000100011111111112112211222121222121121121111222111121211222221222121222221211211121121111111111111111111111111111111", "positions_angstrom": [[6.141, 8.973, 7.748], [10.172, 3.976, 11.534], [9.391, 1.949, 9.507], [10.166, 5.298, 6.701], [0.923, 7.786, 10.348], [6.963, 2.756, 8.86], [8.324, 3.192, 9.606], [1.486, 8.202, 14.25], [1.742, 6.793, 5.929], [4.336, 8.635, 10.877], [8.683, 5.002, 7.308], [8.987, 0.398, 11.629], [8.78, 3.755, 12.331], [3.56, 10.044, 13.434], [5.403, 3.307, 6.902], [3.148, 7.397, 8.106], [1.824, 9.548, 8.43], [3.17, 6.574, 6.702], [3.683, 3.306, 8.88], [4.172, 9.455, 9.497], [5.776, 8.756, 11.606], [9.054, 2.481, 13.283], [9.147, 7.121, 11.519], [3.378, 3.566, 10.42], [4.231, 7.029, 10.601], [0.199, 6.823, 6.452], [8.494, 9.266, 7.024], [4.538, 7.1, 5.973], [6.724, 8.22, 5.452], [3.09, 2.149, 11.134], [1.878, 3.528, 12.967], [7.877, 6.436, 7.086], [0.592, 8.653, 9.018], [2.021, 4.451, 10.509], [10.077, 9.801, 9.501], [9.041, 0.414, 10.0], [0.239, 7.339, 11.739], [5.832, 8.344, 13.189], [7.638, 0.006, 9.262], [7.811, 6.512, 12.22], [4.124, 6.999, 16.083], [3.407, 5.007, 6.953], [8.854, 4.558, 8.881], [0.951, 6.011, 12.312], [5.357, 8.448, 6.39], [8.232, 5.131, 12.996], [4.016, 9.436, 6.733], [0.839, 1.233, 12.365], [8.147, 7.855, 6.242], [7.968, 3.675, 6.622], [6.979, 1.038, 6.914], [7.304, 10.127, 7.735], [2.256, 1.991, 12.52], [5.251, 5.764, 10.39], [5.09, 9.642, 13.851], [4.506, 4.257, 7.869], [0.11, 7.644, 7.854], [5.345, 5.358, 8.782], [7.296, 7.655, 13.292], [3.329, 9.028, 8.181], [9.567, 7.525, 5.474], [6.842, 2.643, 7.25], [7.788, 3.384, 11.116], [9.827, 0.216, 14.256], [3.303, 9.285, 11.986], [9.799, 1.057, 12.894], [4.582, 4.448, 11.085], [2.448, 9.467, 14.475], [6.677, 6.139, 11.093], [1.15, 4.498, 11.858], [0.572, 8.382, 12.937], [3.279, 1.138, 13.448], [10.85, 4.003, 25.69], [5.312, 7.612, 17.874], [10.767, 8.195, 21.605], [10.849, 10.694, 24.165], [5.599, 9.575, 23.878], [7.467, 5.678, 22.101], [5.846, 6.66, 21.559], [5.598, 6.853, 23.678], [5.6, 4.324, 23.868], [7.347, 4.004, 25.688], [5.94, 4.686, 20.35], [9.099, 9.579, 23.872], [5.393, 1.449, 21.608], [7.349, 5.442, 24.159], [10.851, 6.81, 25.63], [10.847, 1.56, 25.642], [4.077, 6.001, 18.446], [2.098, 9.574, 23.873], [10.844, 5.66, 22.004], [3.905, 5.828, 21.846], [2.098, 8.101, 25.262], [3.733, 0.506, 22.178], [3.751, 4.352, 20.277], [9.1, 4.328, 23.876], [8.815, 8.19, 19.856], [2.141, 3.109, 20.204], [7.548, 4.003, 18.537], [7.245, 9.415, 20.332], [5.607, 1.602, 23.681], [9.099, 6.856, 23.676], [3.846, 9.25, 25.692], [7.368, 0.593, 16.454], [3.612, 8.468, 21.15], [4.049, 3.512, 18.365], [8.633, 5.751, 18.051], [2.099, 2.854, 25.267], [9.075, 6.981, 21.557], [5.598, 8.103, 25.265], [4.086, 2.947, 21.672], [2.574, 10.568, 20.044], [10.851, 5.44, 24.159], [3.85, 6.807, 25.634], [2.103, 6.851, 23.676], [10.847, 9.251, 25.689], [3.849, 10.688, 24.164], [9.435, 0.32, 16.193], [7.348, 6.81, 25.633], [7.349, 9.252, 25.691], [9.1, 1.608, 23.681], [2.08, 1.632, 21.549], [2.101, 4.321, 23.872], [7.304, 8.206, 21.928], [3.85, 4.001, 25.689], [3.85, 5.44, 24.159], [9.098, 8.106, 25.261], [5.6, 2.856, 25.263], [3.852, 1.559, 25.633], [9.19, 1.568, 21.522], [2.095, 1.601, 23.684], [8.897, 10.693, 20.045], [2.511, 6.928, 14.138], [7.349, 10.694, 24.166], [10.847, 4.298, 20.368], [10.907, 0.41, 21.862], [5.962, 7.648, 19.865], [9.099, 2.856, 25.268], [4.896, 7.025, 13.626], [10.716, 2.897, 21.791], [7.353, 1.561, 25.641], [3.944, 9.01, 18.636], [5.167, 10.27, 20.345], [1.98, 7.077, 21.366], [6.814, 9.427, 18.291], [5.908, 8.87, 16.179], [8.11, 3.253, 20.872], [10.631, 10.175, 17.615], [10.697, 9.364, 19.563], [9.802, 2.269, 16.726], [10.547, 2.189, 19.172], [3.197, 4.689, 17.083], [10.711, 2.864, 17.804], [10.696, 6.768, 16.52], [10.325, 4.33, 18.194], [1.996, 5.499, 20.058], [6.959, 3.576, 19.867], [3.898, 6.47, 14.679], [1.654, 8.026, 19.571], [7.103, 9.6, 16.776], [6.128, 2.285, 19.836], [6.953, 6.554, 17.583], [9.257, 5.671, 19.994], [9.538, 5.882, 16.08], [7.288, 0.552, 21.961], [8.46, 8.973, 16.364], [3.906, 4.959, 14.797], [10.249, 7.308, 17.872], [3.772, 9.55, 20.041], [0.501, 7.944, 15.52], [1.631, 3.023, 17.22], [1.52, 5.98, 16.612]]}, "run_times": ["melt and quench of 2 cells with the learned potential PET-MAD, 64 runs (172 atoms): 2,131 to 17,304 s each on 4 vCPUs (AMD EPYC, Intel Xeon).", "r²SCAN relaxation, 128 runs (172 atoms): 285 to 2,963 s each on 16 vCPUs (AMD EPYC, Intel Xeon).", "HSE06 single point, 4 runs (172 atoms): 396 to 627 s each on 16 vCPUs (AMD EPYC)."]}